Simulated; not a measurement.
{"formula": "MnRh3Al4", "space_group": "Pmmm", "property": "Bader charges", "method": {"name": "r²SCAN, with Bader's analysis of the density", "program": "our DFT code", "known_error": "In our tests on over 100 crystals, our DFT code's and VASP's mean charges of an element differed by 0.01 e in the median, and by about 0.3 e at most, in perchlorates, where our DFT code's match a calculation with all the electrons."}, "notes": ["Sites are numbered by element in the order of the structure's list, and are given only where an element's atoms differ by 0.05 e or more.", "A Bader charge is not an oxidation state: in a salt it's usually smaller, and in an alloy it also counts how the atoms share the space.", "Our own script averages the atoms' charges, and gives any maximum of the density on a bond between two like atoms of a non-metal or metalloid to those atoms.", "Electrons between the atoms, as in an electride, count as an atom's unless the density has a maximum there.", "The remaining notes are on the crystal's structure and ground state.", "r²SCAN can give a metal moments that are too large, or that the real one lacks, and can choose the wrong order."], "values": {"mean_charges_e": {"Mn": -0.53, "Rh": -2.29, "Al": 1.85}, "charges_of_unlike_sites_e": {"Rh1": -2.18, "Rh2": -2.34, "Al1": 1.63, "Al2": 2.06, "Al3": 1.85}, "mean_basin_volumes_Å3": {"Mn": 15.4, "Rh": 22.4, "Al": 6.0}}, "structure": {"cell": {"a": 2.992, "b": 4.22, "c": 8.463}, "sites": [["Mn", "1a", 0, 0, 0], ["Rh", "1c", 0, 0, 0.5], ["Rh", "2r", 0, 0.5, 0.2478], ["Al", "1f", 0.5, 0.5, 0], ["Al", "1h", 0.5, 0.5, 0.5], ["Al", "2s", 0.5, 0, 0.254]], "relaxed_in": "r²SCAN", "starting_structure": "a calculated one from the Alexandria database"}, "ground_state": {"method": "r²SCAN", "program": "our DFT code", "energy_above_hull_meV_per_atom": 39, "magnetic_order": "antiferromagnetic"}, "run_times": {"this_property": ["Our DFT code, r²SCAN single point with Bader charges (16 atoms, 420 k-points, spin-polarised): 53 s on 16 vCPUs (AMD EPYC)."]}}